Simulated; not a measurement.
{"formula": "Sr2Pd3AgZn4", "space_group": "P-4m2", "property": "optical response and colour of a metal", "method": {"name": "r²SCAN", "program": "dft", "known_error": "In our tests on 21 metals, its reflectance near 633 nm missed the measured one by 4 percentage points in the median, but by 19 to 28 in copper, TiN and AuAl₂, and in an earlier test by 38 in VN."}, "notes": ["The spectrum is that of independent particles, without local fields or spin–orbit coupling. The free electrons' damping isn't calculated, but taken as 0.1 eV. The transitions between bands are smeared by 0.1 eV, and their lifetimes, which would smooth peaks and dips, are left out.", "A reflectance is a flat surface's at normal incidence, and the colour is that of its mirror reflection in daylight. They and ε are means over polarisations. The film is free-standing and has that mean ε, and the sunlight is AM1.5G. The sphere is far smaller than the wavelength, and a value for a range is a mean over photon energy.", "The lowest plasmon is taken as the first energy at which ε₁ rises through zero with an ε₂ under 2, or under 5 if that zero is sharp. The strongest peak of energy loss can lie far higher. Over 8 eV ε₁ often grazes zero, so the plasmon can be many eV wide, and another zero could have counted. Its energy hasn't been tested against measurement."], "structure": {"cell": {"a": 4.428, "c": 10.264}, "sites": [["Sr", "2g", 0, 0.5, 0.2518], ["Pd", "1a", 0, 0, 0], ["Pd", "2g", 0, 0.5, 0.6225], ["Ag", "1b", 0.5, 0.5, 0], ["Zn", "1c", 0.5, 0.5, 0.5], ["Zn", "1d", 0, 0, 0.5], ["Zn", "2g", 0, 0.5, 0.8685]], "relaxed_in": "r²SCAN", "starting_structure": "a calculated one from the Alexandria database"}, "values": {"unscreened_plasma_energy_of_free_electrons_eV": 4.79, "least_unscreened_plasma_energy_over_polarisations_eV": 3.42, "polarisation_of_plasmon_and_onset": "across c", "lowest_plasmon_eV": 10.25, "interband_onset_eV": null, "reflectance_percent": {"450 nm": 55, "550 nm": 70, "633 nm": 72, "650 nm": 72}, "permittivity_at_633_nm": {"ε1": -13, "ε2": 12}, "interband_ε2": {"0.5 eV": 83, "0.75 eV": 51, "1 eV": 43, "1.25 eV": 25, "1.5 eV": 22, "2 eV": 11, "3 eV": 6.0, "5 eV": 2.9}, "plasmonic_quality_−ε1/ε2_at_633_nm": 1.1, "colour_CIELAB": {"L*": 86, "a*": -2, "b*": 12, "C*": 12}, "sunlight_absorbed_by_an_opaque_piece_percent": 29, "daylight_through_a_10_nm_film_percent": 39, "width_of_hyperbolic_range_eV": 0.0, "absorption_of_a_small_sphere_in_water_um2_per_um3": {"400 to 700 nm": 30, "700 to 1350 nm": 3.9}, "mean_interband_ε2_from_800_to_2500_nm": 40}, "ground_state": {"method": "r²SCAN", "program": "dft", "energy_above_hull_meV_per_atom": 36, "magnetic_order": "none"}, "notes_on_the_results": {"notes": ["The free electrons' plasma energy is 4.79 eV (5.4 across c and 3.4 along c). The plasmon is given for light polarised across c, where the crystal conducts best. That polarisation's ε₁ first rises through zero at 5.90 eV, but with an ε₂ of 2.3 that is too damped to count as a plasmon. With such a loss a zero counts only if its width is under a fifth of its energy, and this one's width is 4.24 eV. The lowest zero that is sharp, or has little loss, is the plasmon at 10.25 eV.", "For light polarised across c, the ε₂ of the transitions between bands is already over 1 at 0.3 eV, the lowest energy that is looked at, so no onset is given. A clear window, in which it stays under 1 just above the plasmon, is looked for only where the plasmon lies under 5 eV.", "Between 0.5 and 5 eV, a small sphere of it in water absorbs with its most prominent peak at 4.75 eV, where its cross-section for each volume is 121 μm² per μm³ and ε is −1.8 + 3.0i. The sphere's plasmon needs ε₁ near −3.5 and a small ε₂.", "From 5.90 eV to 6.32 eV, ε₁ is negative for one polarisation and positive for another, and that is the widest of several such stretches. But to count as hyperbolic it has to be larger in size than ε₂ in both, and no such range is 0.05 eV wide. Within that stretch it comes nearest at 6.19 eV, where ε is 0.09 + 2.4i across c and −0.10 + 2.5i along c."]}, "run_times": {"this_property": ["r²SCAN single point with independent-particle optics (10 atoms, 294 k-points, 147-point k-mesh for the optics, 156 bands, k·p interpolation between the k-points): 2.1 min on 4 vCPUs (AMD EPYC)."]}}